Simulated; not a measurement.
{"material": "amorphous SiO₂/largely crystalline HfO₂ with an oxide layer of 50% Dy and 50% In, at 3.6×10¹⁴ cations/cm²", "family": "thinner and thicker dipole layers between amorphous silica and largely crystalline hafnia", "design": {"dopant": "Dy", "codopant": "In", "share": 50, "cations": 4}, "added_cations_1e14_per_cm2": {"Dy": 1.81, "In": 1.81}, "method": "Learned potentials made this structure. NEP89 quenched the two films, and PET-MAD relaxed them, and then, with every mass set to 25 u, melted the middle of the stack at 5000 K, held it at 3200 K for 4.5 ps, cooled it to 1400 K in 9 ps and then to 100 K, and relaxed it. r²SCAN in our DFT code at 500 eV (PAW, Γ point, dipole correction) then relaxed it for up to 12 steps, towards 0.12 eV/Å. Atoms tagged 0 stayed where the potentials put them, and those tagged 2 moved as one body. The undoped stacks' and crystalline oxides' values were calculated beforehand in our DFT code, with the same PAW files. A threshold shift is the vacuum step of a blank, which is the same stack with a layer of HfO₂, less this stack's. The learned potential is poor for open 4f shells, so it melted Y in place of Dy, and only the DFT relaxation tells the two apart. There Dy is trivalent, with its 4f electrons held in the core, so their levels are left out of the gap. The blank's layer has as many cations as this one. What HSE06 adds to the blank is taken from a blank with eight. No cell was tested for whether bonds still join the silica to the hafnia.", "check_against_measurements": "At this dose the method failed its check. With La, Al and Y, mean shifts from the blank were 0.165 V off, where predicting no shift gives 0.166, though the three came out in the measured order. From the stack with no layer, which wasn't the check's zero, they were 0.05 V off. The measured values were interpolated or scaled from other doses, and the other elements and quantities are unchecked at this one. Measured with Dy alone, in other stacks: about −0.25 V from a 1 nm cap, of which an unknown share reached the interface (Van Elshocht et al., Journal of Vacuum Science and Technology B 27, 209, 2009). No measured shift was compared for In.", "limits": "There is no silicon channel, gate metal or fixed charge, and the layer was put at the interface by hand. The potentials have no explicit long-range electrostatics. PET-MAD's energies favour large dipoles more than r²SCAN's do, so it probably exaggerates differences between layers. The slab's free faces can set its gap. The melt's height is fixed by an assumed volume for each oxide, which the added thickness mostly repeats.", "note": "This is one small glass. Its step scatters from glass to glass by 0.6 to 1.2 V, depending on the layer, so only the mean of many is a prediction. A state's shares are as our DFT code divides it among the atoms, and another division would give other shares.", "caution": "Some of these results are doubtful; see the notes after them.", "zero_of_the_shifts": "The blank only adds HfO₂ to HfO₂, which should shift nothing, yet its vacuum step lies 0.21 ± 0.05 V from that of the stack with no layer, for an unknown cause. So the zero of these shifts is unsure by about that much, and those from the blank were mostly more negative than the measured ones. This layer's mean shift is negative from the blank and positive from the stack with no layer, so the calculation doesn't show which way it moves a threshold.", "threshold_shift_of_all_cells_V": {"mean": -0.118, "standard_error": 0.064, "cells": 128, "mean_from_the_stack_with_no_layer": 0.095}, "r2SCAN": {"vacuum_step_hafnia_less_silica_eV": -1.633, "slab_gap_eV": 3.509, "highest_filled_state_shares": {"O": 0.94, "Si": 0.0, "Hf": 0.04, "In": 0.02, "Dy": 0.0}, "lowest_empty_state_shares": {"O": 0.52, "Si": 0.02, "Hf": 0.09, "In": 0.36, "Dy": 0.02}, "threshold_shift_V": -0.035, "largest_force_left_eV_per_angstrom": 0.683, "dopants": {"Dy": {"effective_coordination_number": 4.96, "oxygen_bond_angstrom": 2.239, "share_of_its_oxygens_on_Si": 0.27, "share_of_its_oxygens_on_Hf": 0.91}, "In": {"effective_coordination_number": 3.86, "oxygen_bond_angstrom": 2.068, "share_of_its_oxygens_on_Si": 0.38, "share_of_its_oxygens_on_Hf": 0.62}}, "Si_O_Si_bridges": 44, "oxygens_on_one_Si": 8, "O_O_bonds": 0}, "structure_from_the_learned_potentials": {"cell_angstrom": [10.5, 10.5, 28.0], "elements": "O O O Si O O Si O O Si Si Si O O Si Si O Si O Si O Si Si Si O O Si O Si O O O Si Si O O Si O O Si O O Si O O O O O O O O O O Si O Si Si O O Si O O O O O O O O Si O O O O O O O Hf Hf Hf Hf Hf Hf O Hf O Hf O O O O Hf O Hf O O O Hf O O Hf O O O O O O Hf Hf O O O O Hf Hf O O O O O O O O O O Hf O O O O O Hf Hf Hf Hf O Hf O Hf O O O O O Hf O O O In O O In Dy O Dy", "tags": "1001000010000011101111011111001000101000010000101111001100011000011101012112222121111112122211222211221111112121212121112122212122112222121212211111111111", "positions_angstrom": [[0.97, 7.008, 16.654], [1.394, 6.51, 7.497], [8.62, 4.161, 5.239], [0.655, 6.259, 10.952], [8.257, 10.079, 8.779], [5.277, 7.773, 5.711], [3.845, 8.242, 6.279], [9.301, 0.424, 6.678], [4.845, 8.266, 10.289], [4.896, 7.31, 8.99], [1.675, 0.043, 8.865], [8.517, 4.153, 8.367], [9.757, 8.275, 7.411], [2.667, 0.768, 7.828], [8.16, 10.127, 10.411], [7.074, 2.449, 11.207], [5.822, 2.306, 12.271], [6.628, 7.547, 6.565], [4.492, 5.917, 9.707], [3.409, 0.909, 10.996], [4.027, 1.901, 9.883], [9.238, 7.894, 12.072], [4.367, 3.67, 6.282], [5.4, 9.084, 11.583], [9.326, 9.156, 10.989], [10.273, 4.906, 11.244], [8.658, 5.059, 11.184], [1.693, 9.347, 17.066], [2.022, 5.938, 6.114], [6.277, 7.185, 8.132], [6.849, 9.477, 11.031], [3.202, 4.806, 6.148], [3.911, 0.792, 6.817], [8.727, 9.536, 7.329], [6.456, 2.675, 9.708], [3.847, 7.892, 7.883], [1.178, 8.411, 15.754], [3.892, 2.138, 5.859], [4.679, 3.568, 7.871], [0.535, 7.675, 8.217], [0.061, 2.708, 6.408], [7.936, 3.722, 11.826], [7.195, 4.681, 5.91], [7.486, 8.92, 6.497], [1.434, 8.998, 8.461], [0.747, 5.16, 5.397], [0.274, 7.318, 12.129], [3.81, 9.864, 6.036], [0.098, 6.973, 9.6], [8.081, 1.158, 11.067], [8.662, 8.459, 13.421], [3.089, 1.886, 12.24], [7.202, 4.192, 7.448], [10.064, 4.243, 6.059], [8.303, 6.56, 11.692], [3.748, 5.686, 11.157], [5.148, 2.332, 8.8], [7.341, 6.294, 5.848], [0.371, 0.977, 8.664], [4.291, 2.951, 12.485], [2.131, 0.143, 10.398], [2.702, 7.331, 5.525], [9.688, 4.899, 7.51], [8.979, 2.593, 8.484], [5.714, 4.137, 5.432], [4.073, 6.513, 12.464], [4.13, 4.15, 11.462], [8.176, 4.992, 9.657], [9.943, 1.676, 7.532], [5.567, 8.663, 13.141], [5.21, 1.019, 7.813], [4.442, 10.371, 11.598], [9.97, 0.836, 22.761], [2.374, 8.189, 14.739], [10.0, 9.555, 18.746], [1.221, 3.229, 20.745], [2.973, 4.646, 21.226], [1.22, 1.983, 22.333], [8.226, 7.228, 22.336], [9.954, 5.444, 17.17], [6.472, 4.647, 21.225], [8.317, 2.776, 18.745], [6.471, 0.961, 15.356], [8.162, 8.107, 18.422], [9.852, 4.887, 15.277], [3.035, 0.371, 17.604], [8.202, 6.614, 16.962], [8.232, 8.477, 20.753], [8.267, 1.238, 17.402], [1.222, 5.756, 20.945], [9.973, 9.892, 21.239], [1.224, 8.478, 20.752], [1.265, 2.993, 18.635], [10.002, 4.31, 19.083], [9.976, 8.524, 22.715], [2.972, 8.526, 22.709], [8.222, 1.981, 22.331], [2.97, 3.279, 22.701], [4.795, 4.079, 16.918], [6.543, 5.422, 17.102], [9.971, 3.277, 22.706], [4.721, 0.508, 20.942], [9.965, 7.024, 18.753], [7.795, 9.319, 16.825], [6.506, 9.535, 19.099], [6.387, 4.416, 18.989], [4.704, 8.241, 18.681], [5.402, 2.692, 15.392], [4.724, 5.76, 20.938], [1.389, 1.448, 17.025], [6.469, 3.277, 22.696], [1.23, 4.303, 17.134], [2.97, 9.894, 21.235], [6.418, 0.324, 17.406], [2.977, 6.083, 22.754], [8.279, 4.05, 17.231], [8.224, 0.504, 20.946], [4.598, 1.598, 17.012], [6.826, 4.015, 15.23], [10.31, 9.281, 15.571], [2.971, 0.838, 22.757], [4.67, 9.562, 17.184], [1.22, 0.506, 20.948], [4.719, 3.234, 20.742], [6.471, 9.895, 21.234], [6.387, 1.819, 18.852], [6.473, 6.084, 22.753], [2.956, 9.616, 19.19], [8.228, 3.229, 20.744], [8.224, 5.757, 20.942], [10.126, 0.439, 17.1], [4.712, 3.016, 18.692], [4.72, 1.984, 22.327], [4.725, 7.23, 22.332], [9.972, 6.082, 22.758], [9.973, 4.644, 21.23], [2.997, 7.132, 18.522], [1.224, 7.229, 22.337], [4.886, 6.526, 16.045], [6.474, 8.526, 22.706], [3.004, 1.819, 18.998], [4.723, 8.482, 20.75], [6.469, 0.837, 22.755], [1.14, 8.124, 18.684], [6.281, 7.026, 18.469], [4.154, 3.309, 14.05], [9.469, 1.276, 15.172], [4.303, 7.468, 14.229], [3.066, 4.374, 19.046], [2.173, 5.841, 10.808], [8.792, 3.21, 15.183], [3.006, 5.541, 17.051], [10.134, 1.784, 18.795], [8.196, 9.961, 14.706]]}, "structure_after_r2SCAN": {"cell_angstrom": [10.5, 10.5, 28.0], "elements": "O O O Si O O Si O O Si Si Si O O Si Si O Si O Si O Si Si Si O O Si O Si O O O Si Si O O Si O O Si O O Si O O O O O O O O O O Si O Si Si O O Si O O O O O O O O Si O O O O O O O Hf Hf Hf Hf Hf Hf O Hf O Hf O O O O Hf O Hf O O O Hf O O Hf O O O O O O Hf Hf O O O O Hf Hf O O O O O O O O O O Hf O O O O O Hf Hf Hf Hf O Hf O Hf O O O O O Hf O O O In O O In Dy O Dy", "tags": "1001000010000011101111011111001000101000010000101111001100011000011101012112222121111112122211222211221111112121212121112122212122112222121212211111111111", "positions_angstrom": [[1.722, 7.393, 16.155], [1.394, 6.51, 7.497], [8.62, 4.161, 5.239], [0.643, 6.414, 11.047], [8.257, 10.079, 8.779], [5.277, 7.773, 5.711], [3.845, 8.242, 6.279], [9.301, 0.424, 6.678], [4.938, 8.338, 10.209], [4.896, 7.31, 8.99], [1.675, 0.043, 8.865], [8.517, 4.153, 8.367], [9.757, 8.275, 7.411], [2.667, 0.768, 7.828], [7.972, 10.302, 10.361], [7.105, 2.486, 11.199], [5.874, 2.403, 12.33], [6.628, 7.547, 6.565], [4.449, 5.97, 9.748], [3.337, 0.956, 11.077], [4.095, 1.843, 9.953], [9.003, 7.859, 12.247], [4.367, 3.67, 6.282], [5.408, 9.371, 11.334], [8.755, 9.177, 11.243], [10.283, 5.03, 11.31], [8.662, 5.092, 11.19], [2.4, 9.762, 16.575], [2.022, 5.938, 6.114], [6.277, 7.185, 8.132], [6.385, 10.312, 10.486], [3.202, 4.806, 6.148], [3.911, 0.792, 6.817], [8.727, 9.536, 7.329], [6.464, 2.708, 9.714], [3.847, 7.892, 7.883], [1.939, 8.786, 15.262], [3.892, 2.138, 5.859], [4.679, 3.568, 7.871], [0.535, 7.675, 8.217], [0.061, 2.708, 6.408], [7.979, 3.742, 11.803], [7.195, 4.681, 5.91], [7.486, 8.92, 6.497], [1.434, 8.998, 8.461], [0.747, 5.16, 5.397], [0.106, 7.502, 12.123], [3.81, 9.864, 6.036], [0.122, 7.024, 9.628], [8.21, 1.267, 11.115], [8.647, 8.281, 13.721], [3.115, 1.967, 12.324], [7.202, 4.192, 7.448], [10.064, 4.243, 6.059], [8.167, 6.515, 11.778], [3.78, 5.779, 11.232], [5.148, 2.332, 8.8], [7.341, 6.294, 5.848], [0.371, 0.977, 8.664], [4.3, 3.059, 12.517], [2.051, 0.258, 10.407], [2.702, 7.331, 5.525], [9.688, 4.899, 7.51], [8.979, 2.593, 8.484], [5.714, 4.137, 5.432], [4.365, 6.505, 12.493], [4.034, 4.187, 11.433], [8.221, 5.023, 9.653], [9.943, 1.676, 7.532], [6.131, 8.841, 12.65], [5.21, 1.019, 7.813], [4.13, 10.255, 11.77], [10.803, 1.152, 22.25], [3.181, 8.62, 14.306], [10.803, 9.876, 18.26], [2.054, 3.546, 20.234], [3.806, 4.963, 20.715], [2.054, 2.3, 21.822], [9.059, 7.545, 21.825], [10.763, 5.778, 16.66], [7.306, 4.964, 20.714], [9.17, 3.084, 18.237], [7.334, 1.285, 14.855], [8.991, 8.444, 17.953], [10.628, 5.263, 14.767], [3.876, 0.707, 17.09], [9.02, 6.932, 16.535], [9.065, 8.794, 20.242], [9.113, 1.508, 16.962], [2.055, 6.073, 20.434], [10.806, 10.209, 20.728], [2.057, 8.795, 20.242], [2.115, 3.33, 18.118], [10.815, 4.623, 18.573], [10.809, 8.841, 22.204], [3.805, 8.843, 22.198], [9.055, 2.298, 21.82], [3.803, 3.596, 22.19], [5.651, 4.394, 16.424], [7.362, 5.765, 16.657], [10.804, 3.594, 22.195], [5.554, 0.825, 20.431], [10.797, 7.334, 18.3], [8.584, 9.631, 16.339], [7.318, 9.869, 18.6], [7.218, 4.748, 18.506], [5.517, 8.549, 18.149], [6.172, 2.984, 14.833], [5.557, 6.077, 20.427], [2.272, 1.839, 16.511], [7.302, 3.594, 22.186], [2.036, 4.654, 16.633], [3.803, 10.211, 20.724], [7.261, 0.655, 16.929], [3.81, 6.4, 22.243], [9.081, 4.343, 16.708], [9.057, 0.821, 20.436], [5.471, 1.916, 16.507], [7.572, 4.337, 14.682], [11.092, 9.646, 14.969], [3.804, 1.155, 22.246], [5.489, 9.879, 16.659], [2.053, 0.823, 20.437], [5.552, 3.551, 20.231], [7.304, 10.212, 20.723], [7.23, 2.153, 18.369], [7.306, 6.401, 22.242], [3.798, 9.95, 18.668], [9.061, 3.546, 20.234], [9.057, 6.074, 20.431], [11.014, 0.821, 16.564], [5.568, 3.331, 18.182], [5.553, 2.301, 21.816], [5.558, 7.547, 21.821], [10.806, 6.399, 22.247], [10.806, 4.96, 20.719], [3.793, 7.468, 17.993], [2.057, 7.546, 21.826], [5.719, 6.906, 15.736], [7.308, 8.843, 22.195], [3.862, 2.144, 18.49], [5.556, 8.799, 20.239], [7.302, 1.154, 22.244], [1.924, 8.459, 18.182], [7.119, 7.354, 18.041], [4.408, 3.517, 14.047], [10.34, 1.677, 14.752], [5.056, 7.764, 13.962], [3.898, 4.702, 18.531], [2.194, 6.096, 11.036], [9.566, 3.574, 14.658], [3.836, 5.827, 16.573], [11.005, 2.115, 18.262], [9.0, 10.289, 14.282]]}, "notes_on_the_results": {"known_limit": "Where our DFT code holds a lanthanide's 4f shell in the core, it uses pslibrary's PAW files with an added f projector. That projector was set by agreement with VASP, so a repeat in VASP isn't wholly independent. "}, "run_times": ["melt and quench of 2 cells with the learned potential PET-MAD, 64 runs (154 atoms): 1,740 to 5,097 s each on 4 vCPUs (AMD EPYC, Intel Xeon).", "r²SCAN relaxation in our DFT code, 128 runs (154 atoms): 79 to 1,364 s each on 16 vCPUs (AMD EPYC, Intel Xeon).", "HSE06 single point in our DFT code, 4 runs (154 atoms): 399 to 471 s each on 16 vCPUs (AMD EPYC)."]}